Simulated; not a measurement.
{"formula": "La2MgPdO6", "space_group": "P2_1/c", "property": "band gap", "method": {"name": "HSE06, without phonons or spin–orbit coupling, but for the values that name the coupling", "program": "dft", "known_error": "We have no test on such crystals, and in our tests on nine compounds of Pd, Pt or Ir without moments, none an oxide, fluoride or chloride, HSE06 missed the measured gap by 0.3 eV on average, either way."}, "notes": ["If this gap lies between the filled and the empty d levels of Pd, excitations within that shell can absorb light far below it.", "Coordinates of k are in the reciprocal axes of the conventional cell."], "values": {"band_gap_eV": 3.42, "gap_type": "direct", "valence_top_at": "zone-boundary point k = (0.5, 0.5, −0.5)", "conduction_bottom_at": "zone-boundary point k = (0.5, 0.5, −0.5)", "least_direct_gap_eV": 3.42, "band_gap_with_spin_orbit_eV": 3.38}, "structure": {"cell": {"a": 5.579, "b": 5.611, "c": 9.656, "beta": 125.22}, "sites": [["La", "4e", 0.2581, 0.0384, 0.7499], ["Mg", "2a", 0, 0, 0], ["Pd", "2d", 0.5, 0, 0.5], ["O", "4e", 0.1731, 0.017, 0.253], ["O", "4e", 0.2587, 0.71, 0.0429], ["O", "4e", 0.3346, 0.2155, 0.0433]], "relaxed_in": "r²SCAN", "starting_structure": "a calculated one from the Alexandria database"}, "ground_state": {"method": "r²SCAN", "program": "dft", "energy_above_hull_meV_per_atom": 0, "band_gap_eV": 2.09, "magnetic_order": "none"}, "notes_on_the_results": {"notes": ["The conduction bands are as low at Γ, to within 0.01 eV.", "The gap with spin–orbit coupling is HSE06's, less the 0.04 eV that the coupling takes from the gap in r²SCAN on this structure."]}, "run_times": {"this_property": ["HSE06 single point with band energies (20 atoms, 32 k-points, bands at 1 k-point): 1.7 min on 16 vCPUs (Intel Xeon).", "r²SCAN+SOC single point with band energies (20 atoms, 36 k-points, with a search for the band edges): 4.0 min on 16 vCPUs (AMD EPYC).", "Together these used 91 vCPU-minutes.", "Of these, the runs added for a study of the band edges with spin–orbit coupling used 64 vCPU-minutes."]}}